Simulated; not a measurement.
{"property": "adsorption energy beyond DFT", "adsorbate": "MoOCl4", "adsorbate_name": "tetrachlorooxomolybdenum", "adsorbate_formula": "Cl4MoO", "surface": "Ru(0001), with a quarter layer of O in hcp hollows (2×2)", "series": ["Adsorption of compounds of Mo on Ru(0001), with a quarter layer of O in hcp hollows (2×2), changing the ligands", "Adsorption of MoOCl4 on metals with adsorbed O, changing the metal, with its usual cover of O", "Adsorption of MoOCl4 on the metals, nitrides and oxides that meet in selective deposition, changing the surface", "Adsorption of MoOCl4 on Ru(0001), changing how the surface is ended"], "definition": "The energy of the slab with one adsorbate, less those of the relaxed clean slab and the free adsorbate, so that a negative one means binding. It has no zero-point, thermal or spin–orbit term.", "slab": "The slab was cut from the bulk crystal, with 4 atomic layers. The lowest 2 are held at the bulk's places. Its cell has 64 Ru and 4 O, and one adsorbate on one side, which is 0.99 per nm².", "structures": "A value beyond DFT is from single points on r²SCAN+rVV10's lattice and structures, and not at its own minimum. The structure with the adsorbate is the lowest found in which it stays whole, from poses that learned potentials proposed. Its Mo is bonded to 1 O of the surface; 1 of its Cl is bonded to 2 Ru of the surface; 1 of its Cl is bonded to 1 Ru of the surface; its O is bonded to 1 Ru of the surface.", "methods": {"RPA": "Exact exchange and the RPA's correlation on PBEsol's orbitals, with PAW, cutoffs of 570 eV for the orbitals and 200 eV for the response, and the DFT code's own corrections for that cutoff and for the mesh. It takes the whole slab, without spin, in a cell 24 Å high, with a shifted 2×2 mesh, and the free adsorbate in a box. The slab has Fermi–Dirac smearing of 0.1 eV.", "the functionals": "Plane-wave PAW DFT, with a dipole correction and Gaussian smearing of 0.2 eV, extrapolated to none. r²SCAN+rVV10 relaxed the slabs at a cutoff of 570 eV with a shifted 2×2 mesh, and their energies are single points with a shifted 3×3 mesh. rev-vdW-DF2 and vdW-DF2 each relaxed the lowest structure and its references again, with no search of its own (so a looser form may be lower in it) and with the slab scaled to its own lattice, at 510 eV (570 for vdW-DF2). The free adsorbate is in a box, at Γ with 0.01 eV of smearing. The DFT code's cutoffs are the middle of a smooth edge, and its single points have its search for lower electronic states. The slab's runs have no spin, and that with the adsorbate was tested for a magnetic state."}, "known_errors": {"beyond DFT": "This sort of face and adsorbate is unchecked against measurements. Against 16 measured energies of NH₃ and small organic molecules on Cu, Ag, Au and Pt, RPA erred by 0.12 eV (18%) on average, and missed our marks for changes between like cases; r²SCAN+rVV10 erred by 0.22 eV (31%) in the same cases. In tests of convergence alone, a finer mesh or a higher response cutoff moved the RPA by 0.01 eV (1%) on average.", "the functionals": "This sort of face wasn't checked against measurements. On others r²SCAN+rVV10 mostly bound small adsorbates too strongly, with mean errors of 23% for atoms, radicals and CO on bare metals, 31% for other molecules there and 41% on bare conducting compounds. Against the RPA on its own structures, on Cu, Ru, Mo and TiN, r²SCAN+rVV10 bound molecules more strongly by 0.42 eV on average (44%, in 38 cases), and atoms and radicals by 0.45 eV (12%, in 17). rev-vdW-DF2 did so by 21% and 13%. In 70 random cases, two searches that were at least as thorough as this one differed by over 0.05 eV in five (by up to 1.2 eV, or about 50%), and in a sixth only one of them found a minimum with the molecule whole. So a lower structure is missed in a few per cent or more. In 25 cases, 1.3 to 2 times the area moved the energy by 0.02 eV on average (1%), and 0.19 at most. On ten metallic faces two more held layers moved CO's and O's energies by 0.06 eV on average (2%), and by 0.13 at most."}, "notes": ["In r²SCAN+rVV10 the search also met a lower product of a reaction, so the whole adsorbate is at best metastable."], "adsorption_energy_eV": {"RPA": -3.11, "r²SCAN+rVV10": -3.52, "rev-vdW-DF2": -3.04, "vdW-DF2": -2.14}, "agreement": "All the methods agree on the sign.", "structure": {"about": "In Å, from the slab's nearest atom, with z along the outward normal.", "cell_ang": [[10.788, 0.0, 0.0], [-5.394, 9.343, 0.0], [0.0, 0.0, 28.0]], "adsorbate": ["Mo 1.34 -0.30 1.53", "O 2.32 1.01 0.94", "Cl 3.33 -1.91 0.96", "Cl 0.10 -2.63 1.26", "Cl 2.11 -0.93 3.59", "Cl -0.36 0.82 2.61"], "nearest_atoms_of_the_slab": ["O 0.00 0.00 0.00", "Ru 2.66 1.51 -1.10", "Ru 4.01 -0.84 -1.12", "Ru -0.01 -3.10 -1.14", "Ru 2.71 -3.08 -1.11", "Ru 1.39 -0.83 -1.20", "O 5.46 0.03 -0.01", "O 2.69 -4.78 -0.01", "Ru -0.02 1.66 -1.16", "Ru 5.41 -3.15 -1.22", "Ru -1.46 -0.85 -1.15", "Ru 1.26 3.84 -1.12", "O -2.71 -4.69 0.01", "Ru -2.71 -3.05 -1.12", "Ru 5.39 1.64 -1.13"]}, "run_times": ["the RPA on PBEsol's orbitals, in the DFT code (74 atoms): 194 s on one H200.", "the RPA on PBEsol's orbitals, in the DFT code (68 atoms): 197 s on one H100.", "the RPA on PBEsol's orbitals, for the free adsorbate, in the DFT code (6 atoms): 27 s on one H200."]}